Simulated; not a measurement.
{"formula": "PbO", "space_group": "P4/nmm", "property": "point defect", "of": {"defect": "O vacancy"}, "method": {"name": "r²SCAN+rVV10 supercell at one k-point, searched from several starting structures in PBEsol, corrected for its size, and set against HSE06's band edges, with the energies of the states that are stable or nearly so from a larger supercell of 100 atoms", "program": "VASP 6.6.1, with our DFT code for the band edges and the permittivity, and pydefect 0.10.1 for the correction", "known_error": "Seven anion vacancies' levels were 0.6 eV from measured ones on average; formation energies were 0.5 eV off for Schottky and Frenkel pairs, nearly all in halides, and a like calculation of neutral oxygen vacancies was 0.8 eV off; those tests had no larger supercell."}, "notes": ["Charges from +2 to 0 were calculated, in a supercell of 48 atoms whose images lie 10.2 Å apart. There, at one mean-value k-point, away from Γ, VASP relaxed six defect structures with PBEsol, and then, with r²SCAN+rVV10, the best at each charge that the defect held. A relaxation stops, often at its first step in the second functional, once it is predicted to gain under 4 meV more in the first or 8 meV in the second, and that gain is counted. One that runs out of steps may have up to 50 meV left. The size correction (after Kumagai and Oba) uses a static permittivity of 8.5 to 19.5 by axis.", "The remaining notes are on the crystal's structure and ground state.", "The gap in r²SCAN+rVV10 is typically 20 to 30% too narrow, by our tests."], "caution": "Some of these results are doubtful; see the notes after them.", "structure": {"origin_choice": 2, "cell": {"a": 3.979, "c": 5.012}, "sites": [["Pb", "2c", 0.25, 0.25, 0.2363], ["O", "2a", 0.75, 0.25, 0]], "relaxed_in": "r²SCAN+rVV10", "starting_structure": "a measured one from the Crystallography Open Database"}, "values": {"host_band_gap_eV": 1.89, "stable_charges": [2, 0], "further_charges_may_be_stable": true, "transition_levels": [{"charges": "+2/0", "above_valence_band_eV": 1.35, "below_conduction_band_eV": 0.54}], "formation_energy_with_fermi_level_at_valence_band_top_eV": {"+2": -1.52, "+1": -0.13, "0": 1.18}, "formation_energy_with_fermi_level_in_mid_gap_eV": 0.37, "growth_for_these_energies": {"favours_the_defect": "most", "chemical_potentials_from_elements_at_0_K_eV": {"O": -2.54}, "in_equilibrium_with": ["elemental Pb"]}, "opposite_growth": {"chemical_potentials_from_elements_at_0_K_eV": {"O": -1.1}, "in_equilibrium_with": ["O₂ gas at 1000 K and 1 bar"], "adds_to_formation_energy_eV": 1.44}, "capture_of_a_carrier": {"charge_before": 0, "captures": "hole", "zero_phonon_line_eV": 1.31, "relaxation_energy_eV": 0.52, "mean_phonon_energy_meV": 31, "huang_rhys_factor": 16.4, "classical_barrier_to_nonradiative_capture_eV": 0.31, "emission_peak_if_radiative_eV": 0.8, "emission_width_at_300_K_eV": 0.41}}, "ground_state": {"method": "r²SCAN+rVV10", "program": "our DFT code", "energy_above_hull_meV_per_atom": 0, "magnetic_order": "none"}, "notes_on_the_results": {"notes": ["Aligned by the mean electrostatic potential, HSE06's valence-band top lies 0.26 eV below r²SCAN+rVV10's, and its conduction-band bottom 0.13 eV above r²SCAN+rVV10's, whose gap is 1.50 eV with the supercell's settings. These values leave out spin–orbit coupling, which narrows the ground state's gap by 0.05 eV. Unless it is said below, a deep level stays put while those edges move, so its depth changes by that edge's shift.", "With r²SCAN+rVV10, VASP also relaxed the states that are stable or nearly so in a larger supercell, of 100 atoms whose images lie 12.9 Å apart, and corrected them likewise. That changed their energies by +0.03 eV at +2, −0.04 eV at +1 and −0.09 eV at 0. The results include those changes, while the structures, the relaxation that follows a capture and any other state's energy are the first cell's. Counting from the valence-band top, the first cell alone gave (+2/0) at 1.41 eV.", "The level (+2/0) takes more than one electron at once, but there the charge +1 lies 0.04 eV higher, so near that a negative U isn't shown.", "At a charge of +2, its 4 nearest Pb (at first 2.32 Å away) move about 0.15 Å outwards, and its 4 nearest O (at first 2.81 Å away) move about 0.3 Å inwards. At a charge of 0, its 4 nearest Pb (at first 2.32 Å away) move about 0.05 Å inwards, and its 4 nearest O (at first 2.81 Å away) move by under 0.05 Å on average.", "At a charge of 0 the defect can capture a hole from the valence-band top, which frees 1.31 eV. The atoms then move, by 4.8 amu^½ Å in mass-weighted distance, and give 0.52 eV to phonons, so the emission peaks at 0.80 eV. Of that relaxation, 0.19 eV is the correction for the cell's size, mostly for the ions' polarisation beyond it. The motion and its forces are only those within the cell. By the forces that set off that motion, the phonons' mean energy is 31 meV, and so the Huang–Rhys factor is 16. That makes the band 0.30 eV wide at half its height in the cold, and 0.41 eV at 300 K. The two states' parabolas cross 0.31 eV up, which is the classical barrier to capture without light. Any error in HSE06's gap passes into these energies. This capture is at the level (+1/0), 1.31 eV above the valence-band top and 0.58 eV below the conduction-band bottom. That isn't among the levels above, since the state at a charge of +1 misses being stable by 0.04 eV where it comes nearest. In that state, with one unpaired electron and 68% of the atoms' spin on four Pb and four O, its 4 nearest Pb (at first 2.32 Å away) move about 0.05 Å outwards, and its 4 nearest O (at first 2.81 Å away) move about 0.15 Å inwards. Stiff modes rule the phonons' mean energy, so the Huang–Rhys factor is a lower bound. In our tests in GaN, this method's emission peaks were 0.15 to 0.9 eV too low.", "No run was made at a negative charge, since the search stops where PBEsol shows no level of the defect's own for more electrons, so such a state isn't ruled out.", "O₂ is taken as no richer than at 1000 K and 1 bar, and all else is at 0 K. With the Fermi level less than 0.76 eV above the valence-band top its energy is below zero, so it would form until it had pushed the Fermi level back."]}, "run_times": {"this_property": ["Our DFT code, r²SCAN single point, 2 runs (4 atoms): 4 s (108 k-points) and 4 s (490 k-points) on 4 vCPUs (Intel Xeon).", "Our DFT code, r²SCAN single point with band energies, 3 runs (4 atoms): from 3 s (108 k-points, bands at 89 k-points) to 5 s (216 k-points, bands at 4 k-points) on 4 vCPUs, summing to 12 s.", "Our DFT code, HSE06 single point with band energies (4 atoms, 108 k-points, bands at 1 k-point): 11 s on 16 vCPUs (AMD EPYC).", "Our DFT code, r²SCAN DFPT Γ-point phonons, permittivity and Born charges with their ground state (4 atoms, 192 k-points, further k-points of its own for the field's response): 22 s on 4 vCPUs (AMD EPYC).", "pydefect, finite-size charge corrections, 10 runs: 2 to 3 s each on 4 vCPUs, summing to 22 s.", "Its runs, timed or not, include those on the perfect crystal, and any on an element, but not those behind its hull of competing phases."]}}